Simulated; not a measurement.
{"formula": "ZrNiCd", "space_group": "Cmcm", "property": "orbital make-up of the electronic states", "method": {"name": "r²SCAN, with Löwdin's projections of the states", "program": "our DFT code", "known_error": "In our tests on 61 crystals, our DFT code and VASP agreed within 0.05 eV on a centre and 1 point on a share nine times in ten, but another choice of orbitals often changes a share by 10 to 60% of itself, and typically moves a centre by 0.1 eV, or by 0.3 for an early metal's d and 0.7 for a metal's p."}, "notes": ["Our DFT code projects the states on free atoms' orbitals, made orthogonal by Löwdin's method, and our own script averages over energy, so counts and shares are approximate.", "A shell's centre is the mean energy of the middle 80% of its filled states, over all its element's atoms, and its marks are the means around their 10% and 90% points. Its count includes its share of the bonds, so a formally empty shell has one too.", "In our tests against measurement (in arXiv:1505.05245 and arXiv:2007.11150), r²SCAN put the d states of Zn and Cd 1.6 to 3.2 eV too high.", "Energies are from the Fermi level, and states are counted down to −12 eV, or −17 for Zr 4d and Cd 4d. A shell may have gaps between its marks, so its centre is a mean and needn't be a level. Weight in a distant band can pull a mark far out, and the centre too.", "Densities of states are of both spins, and are converged to about 5%, except beside narrow peaks and in dips. Those at the Fermi level are averaged over about 0.1 eV, so beside a steep edge they take in its tail.", "The rest of the states lies in shells that aren't named, such as most elements' outer s, or in no orbital, as between the atoms. Most metals' empty p shells aren't projected on, so their neighbours' counts and shares take in part of that weight."], "structure": {"cell": {"a": 3.268, "b": 16.439, "c": 3.997}, "sites": [["Zr", "4c", 0, 0.0852, 0.25], ["Ni", "4c", 0, 0.4548, 0.25], ["Cd", "4c", 0, 0.2944, 0.25]], "relaxed_in": "r²SCAN", "starting_structure": "a calculated one from the Open Quantum Materials Database"}, "values": {"filled_shells": {"Zr 4d": {"electrons_per_atom": 3.3, "centre_eV": -2.31, "lower_mark_eV": -4.4, "upper_mark_eV": -0.4}, "Ni 3d": {"electrons_per_atom": 8.8, "centre_eV": -2.36, "lower_mark_eV": -3.5, "upper_mark_eV": -1.2}, "Cd 4d": {"electrons_per_atom": 10.0, "centre_eV": -9.22, "lower_mark_eV": -9.7, "upper_mark_eV": -8.7}}, "states_at_the_fermi_level_per_eV_per_atom": 0.39, "mean_states_per_eV_per_atom_in_ranges_from_the_fermi_level": {"−1.5 to 0 eV": 0.7, "−0.3 to 0 eV": 0.44, "0 to 0.3 eV": 0.43, "0 to 1.5 eV": 0.69}, "shares_at_the_fermi_level_percent": {"Zr 4d": 49, "Ni 3d": 20, "the rest": 31}, "states_at_the_fermi_level_per_eV_per_atom_of_its_element": {"Zr 4d": 0.57, "Ni 3d": 0.23, "Cd 4d": 0.005}}, "ground_state": {"method": "r²SCAN", "program": "our DFT code", "energy_above_hull_meV_per_atom": 0, "magnetic_order": "none"}, "notes_on_the_results": {"notes": ["Within 1.5 eV of the Fermi level the density of states, per eV and atom and averaged over about 0.1 eV, is highest (1.35) at the lower end of that range. Within 1.5 eV of the Fermi level it is lowest (0.39) at the Fermi level."]}, "run_times": {"this_property": ["Our DFT code, r²SCAN single point with density of states (6 atoms, 1,089 k-points, 6,800-point k-mesh for the density of states): 18 s on 16 vCPUs (AMD EPYC)."]}}